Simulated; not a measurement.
{"formula": "C12H16N6Zn", "space_group": "Fddd", "property": "spin–orbit splittings at the band edges", "method": {"name": "r²SCAN with spin–orbit coupling", "program": "dft", "known_error": "In our tests on 11 semiconductors with no atom heavier than tellurium, r²SCAN's split-off energies were typically 5% under the measured ones (in Carrier and Wei, arXiv:cond-mat/0403409), while its gaps are usually too narrow, and its spin splittings have had only one test against measurement (Sakano et al., arXiv:1205.3005)."}, "notes": ["The bands, and so the gap, were made self-consistent with spin–orbit coupling, with no atom moved.", "The crystal has an inversion, which with time reversal keeps every level twofold, so no band's spins are split.", "Coordinates of k are in the reciprocal axes of the conventional cell.", "The remaining notes are on the crystal's structure and ground state.", "In a crystal of molecules, the gap in r²SCAN+rVV10 was typically 35 to 45% narrower than by G₀W₀ in our tests."], "values": {"r²SCAN_gap_without_the_coupling_eV": 3.26, "r²SCAN_gap_with_the_coupling_eV": 3.26, "valence_top_at": "near k = (0.61, 0, 0)", "conduction_bottom_at": "near k = (0.22, 1, 1)", "valence_spin_splitting_meV": 0, "valence_spin_splitting_coefficient_α_eV_Å": 0, "conduction_spin_splitting_meV": 0, "conduction_spin_splitting_coefficient_α_eV_Å": 0}, "structure": {"origin_choice": 2, "cell": {"a": 7.293, "b": 16.014, "c": 21.84}, "sites": [["Zn", "8a", 0.125, 0.125, 0.125], ["C", "16g", 0.125, 0.125, 0.2757], ["C", "16g", 0.125, 0.125, 0.3399], ["C", "32h", 0.0367, 0.0123, 0.7133], ["C", "32h", 0.0374, 0.0557, 0.2464], ["N", "16g", 0.125, 0.125, 0.3933], ["N", "32h", 0.0203, 0.0495, 0.187], ["H", "32h", 0.0383, 0.2443, 0.4246], ["H", "32h", 0.0744, 0.2923, 0.9379], ["H", "32h", 0.1064, 0.0593, 0.7407], ["H", "32h", 0.1325, 0.2635, 0.5701]], "relaxed_in": "r²SCAN+rVV10", "starting_structure": "a measured one from the Crystallography Open Database"}, "ground_state": {"method": "r²SCAN+rVV10", "program": "dft", "energy_above_hull_meV_per_atom": 150, "magnetic_order": "none"}, "notes_on_the_results": {"notes": ["Without the coupling, neither edge is a threefold level that lies clear of the other bands, so no split-off energy is given.", "The remaining notes are on the crystal's structure and ground state.", "Its volume ends 6% smaller than in the measured structure from which it began. The calculation leaves out thermal and zero-point expansion."]}, "run_times": {"this_property": ["r²SCAN single point, 2 runs (70 atoms): 5 s (24 k-points) and 28 s (75 k-points) on 16 vCPUs.", "r²SCAN single point with band energies, 2 runs (70 atoms, 24 k-points): 20 s (bands at 21 k-points) and 39 s (bands at 45 k-points) on 16 vCPUs (Intel Xeon).", "r²SCAN+SOC single point with band energies (70 atoms, 24 k-points, with a search for the band edges over many further k-points): 39 s on 16 vCPUs (Intel Xeon).", "Together these used 35 vCPU-minutes."]}}